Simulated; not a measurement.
{"formula": "KFeCrS3", "space_group": "P2_1/m", "property": "electric field gradients and quadrupole couplings", "method": {"name": "r²SCAN", "program": "dft", "known_error": "In our tests on 74 crystals, none a known magnet or with a U, 83 quadrupole couplings lay typically 10% from the measured ones, but small ones can be far off, and in four salts with nearly degenerate d orbitals Fe's Mössbauer splittings were mostly 1.6 to 3 times too large."}, "notes": ["The gradients are for atoms at rest. Vzz is the tensor's principal value of largest size. A coupling is the size of eQVzz/h, for the isotope's tabulated quadrupole moment Q (Stone, IAEA, INDC(NDS)-0833, 2021). A site's number counts its element's sites in the structure's order.", "The gradients are those of the magnetic state, whose order, uneven filling of the orbitals or slight distortion can give a site a gradient or an asymmetry that the structure's symmetry forbids. Where it makes a site's atoms differ, the largest is given. An NQR line leaves out the hyperfine field of that order, which would split it.", "The remaining notes are on the crystal's structure and ground state.", "r²SCAN can give a metal moments that are too large, or that the real one lacks, and can choose the wrong order."], "caution": "Some of these results are doubtful; see the notes after them.", "values": {"sites": {"K": {"Vzz_1e21_V_per_m2": -1.57, "asymmetry": 0.52, "Vzz_axis": "at 35° to its shortest bond (to S)", "isotope": "39K", "quadrupole_coupling_size_MHz": 2.28, "highest_NQR_line_MHz": 1.19}, "Fe": {"Vzz_1e21_V_per_m2": -3.02, "asymmetry": 0.12}, "Cr": {"Vzz_1e21_V_per_m2": 0.91, "asymmetry": 0.84, "isotope": "53Cr", "quadrupole_coupling_size_MHz": 3.29, "highest_NQR_line_MHz": 1.83}, "S1": {"Vzz_1e21_V_per_m2": 1.7, "asymmetry": 0.13, "isotope": "33S", "quadrupole_coupling_size_MHz": 2.86, "highest_NQR_line_MHz": 1.43}, "S2": {"Vzz_1e21_V_per_m2": -3.29, "asymmetry": 0.16, "isotope": "33S", "quadrupole_coupling_size_MHz": 5.51, "highest_NQR_line_MHz": 2.77}, "S3": {"Vzz_1e21_V_per_m2": 2.62, "asymmetry": 0.56, "isotope": "33S", "quadrupole_coupling_size_MHz": 4.39, "highest_NQR_line_MHz": 2.31}}}, "structure": {"cell": {"a": 8.231, "b": 3.627, "c": 9.086, "beta": 112.68}, "sites": [["K", "2e", 0.2263, 0.25, 0.2437], ["Fe", "2e", 0.0846, 0.25, 0.5999], ["Cr", "2e", 0.6698, 0.25, 0.1478], ["S", "2e", 0.1293, 0.25, 0.8596], ["S", "2e", 0.5288, 0.25, 0.8649], ["S", "2e", 0.7663, 0.25, 0.4473]], "relaxed_in": "r²SCAN", "starting_structure": "a calculated one from the Alexandria database"}, "ground_state": {"method": "r²SCAN", "program": "dft", "energy_above_hull_meV_per_atom": 12, "magnetic_order": "ferrimagnetic", "kind_of_order_is_decided_in_this_method": false}, "notes_on_the_results": {"notes": ["At Fe, Cr, S1, S2 and S3, a coarser mesh of k-points may change the gradient by up to a quarter, or by 0.04 × 10²¹ V/m² where it is small.", "Where the asymmetry is near 1, Vzz's sign and axis say little.", "The remaining notes are on the crystal's structure and ground state.", "The magnetic order is undecided, since the lowest states are too close to rank with confidence.", "The ground state's bands, in r²SCAN, touch or overlap only slightly, and that functional can close a real gap."]}, "run_times": {"this_property": ["r²SCAN single point with electric field gradients, 2 runs (12 atoms, spin-polarised): 57 s (350 k-points) and 68 s (756 k-points) on 16 vCPUs."]}}